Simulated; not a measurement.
{"formula": "SrMgBiH", "space_group": "P4/nmm", "property": "spin–orbit splittings at the band edges", "method": {"name": "r²SCAN with spin–orbit coupling", "program": "dft", "known_error": "In our tests on 11 semiconductors with no atom heavier than tellurium, r²SCAN's split-off energies were typically 5% under the measured ones (in Carrier and Wei, arXiv:cond-mat/0403409), while its gaps are usually too narrow, and its spin splittings have had only one test against measurement (Sakano et al., arXiv:1205.3005)."}, "notes": ["The bands, and so the gap, were made self-consistent with spin–orbit coupling, with no atom moved.", "The crystal has an inversion, which with time reversal keeps every level twofold, so no band's spins are split.", "The remaining notes are on the crystal's structure and ground state.", "Without spin–orbit coupling, the gap in r²SCAN of a compound of Pb, Bi or Po can be far wider than the real one, as it is in PbTe and Bi₂Te₃.", "With spin–orbit coupling a gap in r²SCAN is usually too narrow, so it needn't be nearer the real one than the gap without."], "caution": "Some of these results are doubtful; see the notes after them.", "values": {"r²SCAN_gap_without_the_coupling_eV": 0.82, "r²SCAN_gap_with_the_coupling_eV": 0.37, "valence_top_at": "Z", "conduction_bottom_at": "M", "valence_spin_splitting_meV": 0, "valence_spin_splitting_coefficient_α_eV_Å": 0, "conduction_spin_splitting_meV": 0, "conduction_spin_splitting_coefficient_α_eV_Å": 0}, "structure": {"origin_choice": 2, "cell": {"a": 4.566, "c": 9.28}, "sites": [["Sr", "2c", 0.25, 0.25, 0.3761], ["Mg", "2a", 0.75, 0.25, 0], ["Bi", "2c", 0.25, 0.25, 0.8011], ["H", "2b", 0.75, 0.25, 0.5]], "relaxed_in": "r²SCAN", "starting_structure": "a calculated one from the Alexandria database"}, "ground_state": {"method": "r²SCAN", "program": "dft", "energy_above_hull_meV_per_atom": 0, "magnetic_order": "none"}, "notes_on_the_results": {"notes": ["In so narrow a gap the coupling may have inverted the bands, which this calculation doesn't check.", "Without the coupling, the valence edge at Z has three levels within 215 meV. With it, the second pair of levels there lies 91 meV lower than the first, and the third 1.44 eV lower. The closest fit to one threefold level has a split-off energy of 1.38 eV. That doesn't count as a value, since without the coupling another level lies 1.24 eV lower, and the coupling here may be strong enough to mingle the two.", "Without the coupling, the conduction edge isn't a threefold level that lies clear of the other bands, so it gets no split-off energy."]}, "run_times": {"this_property": ["r²SCAN+SOC single point with band energies (8 atoms, 72 k-points, with a search for the band edges over many further k-points): 7 s on 16 vCPUs (Intel Xeon)."]}}